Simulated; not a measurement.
{"formula": "Ni9GeAs2", "space_group": "P4/mmm", "property": "optical response and colour of a metal", "method": {"name": "r²SCAN", "program": "dft", "known_error": "In our tests on 21 metals, its reflectance near 633 nm missed the measured one by 4 percentage points in the median, but by 19 to 28 in copper, TiN and AuAl₂, and in an earlier test by 38 in VN."}, "notes": ["The spectrum is that of independent particles, without local fields or spin–orbit coupling. The free electrons' damping isn't calculated, but taken as 0.1 eV. The transitions between bands are smeared by 0.1 eV, and their lifetimes, which would smooth peaks and dips, are left out.", "A reflectance is a flat surface's at normal incidence, and the colour is that of its mirror reflection in daylight. They and ε are means over polarisations. The film is free-standing and has that mean ε, and the sunlight is AM1.5G. The sphere is far smaller than the wavelength, and a value for a range is a mean over photon energy.", "The lowest plasmon is taken as the first energy at which ε₁ rises through zero with an ε₂ under 2, or under 5 if that zero is sharp. The strongest peak of energy loss can lie far higher. Over 8 eV ε₁ often grazes zero, so the plasmon can be many eV wide, and another zero could have counted. Its energy hasn't been tested against measurement."], "structure": {"cell": {"a": 3.545, "c": 10.635}, "sites": [["Ni", "1a", 0, 0, 0], ["Ni", "2e", 0, 0.5, 0.5], ["Ni", "2g", 0, 0, 0.3341], ["Ni", "4i", 0, 0.5, 0.1662], ["Ge", "1c", 0.5, 0.5, 0], ["As", "2h", 0.5, 0.5, 0.3316]], "relaxed_in": "r²SCAN", "starting_structure": "a calculated one from the Alexandria database"}, "values": {"unscreened_plasma_energy_of_free_electrons_eV": 3.16, "least_unscreened_plasma_energy_over_polarisations_eV": 2.73, "polarisation_of_plasmon_and_onset": "across c", "lowest_plasmon_eV": 18.54, "interband_onset_eV": null, "reflectance_percent": {"450 nm": 54, "550 nm": 66, "633 nm": 70, "650 nm": 71}, "permittivity_at_633_nm": {"ε1": -15, "ε2": 26}, "interband_ε2": {"0.5 eV": 38, "0.75 eV": 21, "1 eV": 29, "1.25 eV": 63, "1.5 eV": 61, "2 eV": 24, "3 eV": 9.9, "5 eV": 9.4}, "plasmonic_quality_−ε1/ε2_at_633_nm": 0.59, "colour_CIELAB": {"L*": 85, "a*": 0, "b*": 10, "C*": 10}, "sunlight_absorbed_by_an_opaque_piece_percent": 37, "daylight_through_a_10_nm_film_percent": 22, "width_of_hyperbolic_range_eV": 0.0, "absorption_of_a_small_sphere_in_water_um2_per_um3": {"400 to 700 nm": 18, "700 to 1350 nm": 2.2}, "mean_interband_ε2_from_800_to_2500_nm": 42}, "ground_state": {"method": "r²SCAN", "program": "dft", "energy_above_hull_meV_per_atom": 49, "magnetic_order": "none"}, "notes_on_the_results": {"notes": ["The free electrons' plasma energy is 3.16 eV (3.4 across c and 2.7 along c). The plasmon is given for light polarised across c, where the crystal conducts best. That polarisation's ε₁ first rises through zero at 0.63 eV, but with an ε₂ of 32 that is too damped to count as a plasmon. The lowest zero that is sharp, or has little loss, is the plasmon at 18.54 eV.", "Up to 8 eV, the mean ε₂ of the transitions between bands has local peaks of 70 at 1.4 eV and 12 at 4.3 eV. For light polarised across c, the ε₂ of the transitions between bands is already over 1 at 0.3 eV, the lowest energy that is looked at, so no onset is given. A clear window, in which it stays under 1 just above the plasmon, is looked for only where the plasmon lies under 5 eV.", "Between 0.5 and 5 eV, a small sphere of it in water absorbs with its most prominent peak at 4.70 eV, where its cross-section for each volume is 54 μm² per μm³ and ε is −0.31 + 7.8i for the polarisation that absorbs most. The sphere's plasmon needs ε₁ near −3.5 and a small ε₂.", "From 5.37 eV to 5.85 eV, ε₁ is negative for one polarisation and positive for another, and that is the widest of several such stretches. But to count as hyperbolic it has to be larger in size than ε₂ in both, and no such range is 0.05 eV wide. Within that stretch it comes nearest at 5.72 eV, where ε is 0.44 + 8.6i across c and −1.3 + 7.9i along c."]}, "run_times": {"this_property": ["r²SCAN single point with independent-particle optics (12 atoms, 432 k-points, 197 bands, k·p interpolation between the k-points): 3.7 min on 4 vCPUs (Intel Xeon)."]}}